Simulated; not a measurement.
{"formula": "Sc2MnNiGa4", "space_group": "Amm2", "property": "altermagnetism and spin splitting", "method": {"name": "r²SCAN", "program": "dft", "known_error": "Its classing of a given order agreed with a second analysis for all 137 antiferromagnets in our tests, so it is as sure as the calculated order and structure."}, "notes": ["The remaining notes are on the crystal's structure and ground state.", "r²SCAN can give a metal moments that are too large, or that the real one lacks, and can choose the wrong order."], "values": {"is_altermagnet": false, "largest_spin_moment_within_a_sphere_μB": 3.38}, "structure": {"cell": {"a": 6.333, "b": 4.132, "c": 9.834}, "sites": [["Sc", "2a", 0, 0, 0], ["Sc", "2b", 0.5, 0, 0.1559], ["Mn", "2a", 0, 0, 0.284], ["Ni", "2b", 0.5, 0, 0.8745], ["Ga", "4c", 0.2071, 0, 0.7085], ["Ga", "4c", 0.306, 0, 0.448]], "relaxed_in": "r²SCAN", "starting_structure": "a calculated one from the Open Quantum Materials Database"}, "ground_state": {"method": "r²SCAN", "program": "dft", "energy_above_hull_meV_per_atom": 58, "magnetic_order": "antiferromagnetic"}, "notes_on_the_results": {"notes": ["In the calculated order, spins are parallel out to 5.33 Å, and opposed in all of the Mn–Mn pairs at 6.33 Å and in all at 7.56 Å. The real crystal's pattern can be another.", "It isn't an altermagnet, since a translation takes one spin's atoms to the other's, which makes the two spins' bands the same at every k-point. None of the orders that were searched is one."]}}